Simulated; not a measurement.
{"formula": "RuSb", "space_group": "Pnma", "property": "surface energy and work function", "of": {"face": "(1 0 1)", "termination": "Sb, with Ru2Sb at 0.75 Å beneath it as cut"}, "method": {"name": "r²SCAN on a slab", "program": "dft", "known_error": "In our r²SCAN tests, work functions were 0.2 eV too low on average and up to 0.7 (37 faces of 16 crystals), and five elements' mean surface energies within 21% of measurement; compounds' are untested."}, "notes": ["The surface stress is rough: in our test on one face of a metal, it went from 0.8 to 1.9 N/m with the mesh and the thickness.", "The cut breaks 17.8 Ru–Sb (2.65 to 2.73 Å), 11.9 Sb–Sb (3.22 Å) and 5.9 Ru–Ru (2.99 Å) bonds per nm², for the two new faces together.", "The slab is bare and stoichiometric. A learned potential (PET-OMat) chose its cut and starting positions, from which r²SCAN relaxed it. A reconstruction may have been missed, and no other thickness was tried.", "The values leave out spin–orbit coupling."], "values": {"surface_energy_J_per_m2": 1.34, "work_function_eV": 4.69, "tensile_surface_stress_averaged_over_directions_N_per_m": 2.4, "outer_atoms_move_out_from_slab_middle_A": {"Sb": -0.08}}, "structure": {"cell": {"a": 5.884, "b": 3.808, "c": 6.606}, "sites": [["Ru", "4c", 0.0049, 0.25, 0.2077], ["Sb", "4c", 0.2007, 0.25, 0.5819]], "relaxed_in": "r²SCAN", "starting_structure": "a measured one from the Crystallography Open Database", "slab": {"atoms": 24, "thickness_A": 13.2, "surface_cell": {"a": 3.81, "b": 8.85, "gamma": 90.0}}}, "ground_state": {"method": "r²SCAN", "program": "dft", "energy_above_hull_meV_per_atom": 65, "magnetic_order": "none"}, "run_times": {"this_property": ["The learned potential PET-OMat, first guess at the structure, which DFT may not use (8 atoms): 8 s on 4 vCPUs (Intel Xeon).", "The learned potential PET-OMat, screening and relaxations of candidate slabs, 4 runs (at most 112 atoms): from 40 s (1 face) to 2.7 min (13 faces) on 16 vCPUs (AMD EPYC), summing to 4.8 min.", "r²SCAN relaxation in a fixed cell, 4 runs (cell with vacuum): from 22 s (16 atoms, 70 k-points, 6 steps) to 2.4 min (48 atoms, 30 k-points, 7 steps) on 16 vCPUs (AMD EPYC), summing to 4.2 min.", "r²SCAN single point, 8 runs: from 13 s (8 atoms, 1,500 k-points) to 2.0 min (48 atoms, 75 k-points, cell with vacuum) on 16 vCPUs (AMD EPYC), summing to 5.0 min.", "Together these used 3.7 vCPU-hours.", "These runs were for 4 cuts of its faces together."]}}